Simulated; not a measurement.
{"formula": "La5AgTe4", "space_group": "Immm", "property": "band gap", "method": {"name": "HSE06, without phonons or spin–orbit coupling", "program": "dft", "known_error": "In our tests HSE06 closed several narrow gaps, of up to 0.3 eV, and an optical one of 0.75 eV. A zero can also be false where the real crystal has a lower symmetry."}, "notes": ["The calculation keeps the crystal's symmetry, so it could miss a gap that needs orbitals or charges to order, or atoms to pair."], "structure": {"cell": {"a": 4.481, "b": 6.468, "c": 22.946}, "sites": [["Ag", "2a", 0, 0, 0], ["La", "2d", 0.5, 0, 0.5], ["La", "4j", 0.5, 0, 0.0948], ["La", "4j", 0.5, 0, 0.3001], ["Te", "4i", 0, 0, 0.1979], ["Te", "4i", 0, 0, 0.3992]], "relaxed_in": "r²SCAN+rVV10", "starting_structure": "a calculated one from the Alexandria database"}, "values": {"band_gap_eV": 0.0, "band_gap_with_spin_orbit_eV": null}, "ground_state": {"method": "r²SCAN+rVV10", "program": "dft", "energy_above_hull_meV_per_atom": 31, "band_gap_eV": 0.0, "band_gap_with_spin_orbit_eV": 0.0, "magnetic_order": "none"}, "notes_on_the_results": {"notes": ["HSE06 with spin–orbit coupling wasn't run, since so plain a metal would have no gap with it either."]}, "run_times": {"this_property": ["HSE06 single point with band energies (10 atoms, 64 k-points, bands at 13 k-points): 6.6 min on 16 vCPUs (AMD EPYC).", "HSE06 single point (10 atoms, 64 k-points): 4.4 min on 16 vCPUs (Intel Xeon).", "Together these used 2.9 vCPU-hours."]}}